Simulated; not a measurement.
{"formula": "AcScIrO6", "space_group": "P312", "property": "magnetic ordering temperature, exchange couplings and magnons", "method": {"name": "r²SCAN fit to collinear orders' energies, with a classical Monte Carlo", "program": "The DFT code and UppASD 6.0.2", "known_error": "On insulators in our tests, it came within a quarter of the measured ordering temperature for 8 of 17, and was mostly too high."}, "notes": ["These values belong to the calculated collinear order, which may well not be the real one, and another order would have others.", "The couplings are from the energies of collinear orders, with the relaxed crystal held. 16 runs were made, in cells of up to 36 atoms. The k-meshes have 32 to 80 points.", "The model leaves out anisotropy, which can hold a collinear order against a small gain.", "The Curie–Weiss temperature is much rougher than an ordering temperature, and can have the wrong sign where couplings compete.", "A coupling's neighbours are the number of such pairs that an atom of its first site has, on average.", "With the same couplings, quantum spins S would have mean-field and Curie–Weiss temperatures (S + 1)/S times as large as these classical ones.", "The values leave out spin–orbit coupling.", "The remaining notes are on the crystal's structure and ground state.", "With spin–orbit coupling a gap in r²SCAN is usually too narrow, so it needn't be nearer the real one than the gap without.", "The magnetic orders were compared without spin–orbit coupling, which is strong on Ir, and can change which is lowest.", "r²SCAN can choose the wrong magnetic order, or give one to a crystal that really has none."], "caution": "Some of these results are doubtful; see the notes after them.", "structure": {"cell": {"a": 5.318, "c": 5.347}, "sites": [["Sc", "1a", 0, 0, 0], ["Ac", "1d", "1/3", "2/3", 0.5], ["Ir", "1e", "2/3", "1/3", 0], ["O", "6l", 0.3565, 0.0488, 0.794]], "relaxed_in": "r²SCAN", "starting_structure": "a calculated one from the Alexandria database"}, "values": {"neel_temperature_K": null, "mean_field_temperature_K": null, "curie_weiss_temperature_K": -136, "model_keeps_the_order": false, "magnon_bandwidth_meV": null, "mean_spins_with_what_they_induce_μB": {"Ir": 3.0}, "chief_couplings": [{"pair": "Ir–Ir", "distance_Å": 5.32, "neighbours": 6, "spins": "67% opposed", "J_meV": -2.75}, {"pair": "Ir–Ir", "distance_Å": 5.35, "neighbours": 2, "spins": "opposed", "J_meV": -3.89}, {"pair": "Ir–Ir", "distance_Å": 7.54, "neighbours": 6, "spins": "33% opposed", "J_meV": -1.62}, {"pair": "Ir–Ir", "distance_Å": 7.54, "neighbours": 6, "spins": "33% opposed", "J_meV": -0.18}]}, "ground_state": {"method": "r²SCAN", "program": "dft", "energy_above_hull_meV_per_atom": 9, "magnetic_order": "antiferromagnetic"}, "notes_on_the_results": {"notes": ["They are fitted to E = −Σ J e·e over pairs of unit vectors, so a positive J favours parallel spins. There are 5 couplings, out to 9.2 Å, which take in those of longer bonds. Of the couplings, 1 is too small to tell from none, and taken as none. The fit misses the energies by 0.03 meV per spin, where those energies span 23 meV per spin. One of the orders lies 0.83 meV per spin below the calculated order.", "All of one atom's couplings add up to: Ir +9.67 meV. In such a sum each counts as positive where it favours this order. In the model, parallel spins lie 22 meV per spin above this order, with the structure held.", "Cooled in UppASD, the model ends in a spiral or canted state, 3.2 meV per spin below this order. That gain is 39.9% of the cooled state's energy. In that state the Ir–Ir pairs at 5.32 Å that are parallel in this order have a mean cosine of −0.50, and the Ir–Ir pairs at 7.54 Å that are parallel in this order have a mean cosine of +0.14.", "In a classical Monte Carlo (UppASD) the cooled state orders at 39 K, against 62 K in mean field. Since that state isn't the collinear order that was calculated, neither of its temperatures is given as a value.", "The remaining notes are on the crystal's structure and ground state.", "Without a U, the gap in r²SCAN of a compound with moments on an open d shell can be several times too narrow."]}, "run_times": {"this_property": ["r²SCAN single point, 14 runs (spin-polarised): from 13 s (18 atoms, 80 k-points) to 1.9 min (36 atoms, 45 k-points) on 16 vCPUs, summing to 15 min.", "r²SCAN single point, 2 runs (18 atoms, 75 k-points, spin-polarised): 59 to 77 s each on 4 vCPUs (Intel Xeon).", "UppASD, classical Heisenberg Monte Carlo temperature scan with the model's ground state (2 spins and 20 couplings per cell, supercells of some thousands of spins): 48 s on 16 vCPUs (Intel Xeon).", "Together these used 4.4 vCPU-hours."]}}